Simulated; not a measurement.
{"formula": "VCoNi2", "space_group": "P4/mmm", "property": "Bader charges", "method": {"name": "r²SCAN, with Bader's analysis of the density", "program": "our DFT code", "known_error": "In our tests on over 100 crystals, our DFT code's and VASP's mean charges of an element differed by 0.01 e in the median, and by about 0.3 e at most, in perchlorates, where our DFT code's match a calculation with all the electrons."}, "notes": ["A Bader charge is not an oxidation state: in a salt it's usually smaller, and in an alloy it also counts how the atoms share the space.", "Our own script averages the atoms' charges, and gives any maximum of the density on a bond between two like atoms of a non-metal or metalloid to those atoms.", "Electrons between the atoms, as in an electride, count as an atom's unless the density has a maximum there.", "The remaining notes are on the crystal's structure and ground state.", "r²SCAN puts the magnetic metals Cr, Fe and Co too low in energy beside many of their compounds, so one that has been made can seem unstable, most of all where that element is among its competing phases.", "r²SCAN can give a metal moments that are too large, or that the real one lacks, and can choose the wrong order."], "values": {"mean_charges_e": {"V": 1.13, "Co": -0.3, "Ni": -0.41}, "mean_basin_volumes_Å3": {"V": 9.1, "Co": 11.5, "Ni": 11.5}}, "structure": {"cell": {"a": 3.478, "c": 3.596}, "sites": [["V", "1a", 0, 0, 0], ["Co", "1c", 0.5, 0.5, 0], ["Ni", "2e", 0, 0.5, 0.5]], "relaxed_in": "r²SCAN", "starting_structure": "a calculated one from the Alexandria database"}, "ground_state": {"method": "r²SCAN", "program": "our DFT code", "energy_above_hull_meV_per_atom": 49, "magnetic_order": "ferrimagnetic", "kind_of_order_is_decided_in_this_method": false}, "notes_on_the_results": {"notes": ["The remaining notes are on the crystal's structure and ground state.", "Another structure of this formula, one built by analogy with a form of TaCoNi₂, in space group Amm2, lies 25 meV per atom below the crystal."]}, "run_times": {"this_property": ["Our DFT code, r²SCAN single point with Bader charges (4 atoms, 4,704 k-points, spin-polarised): 3.1 min on 4 vCPUs (Intel Xeon)."]}}